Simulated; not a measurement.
{"series": "the step H in the O vacancy + H on a nearby anion → the vacancy + H₂, in a cell of charge +2, at the O vacancy of amorphous Al₂O₃ in a stack of amorphous Al₂O₃ on β-Ga₂O₃(-201), by its depth at interface 1, β-Ga₂O₃(-201) under amorphous Al₂O₃", "what_changes": "its depth, and with it the local bonds and strain, which differ from site to site", "about": "These values are gathered from the members' own records, and the series may have further members that aren't given here. A pair of members is compared in the methods that have both. The methods disagree on it if two put it in opposite orders, each by more than any stated margin, and it's otherwise too close to tell if one is within that margin. Signs are counted likewise. A percentage is null where the mean size is within the margin. Agreement between methods doesn't show that they're right.", "quantities": [{"quantity": "the barrier from the start, in eV", "methods_and_checks": ["Plane-wave PAW DFT, with waves that fade out about a cutoff of 510 eV and end at 561, the one k-point (¼, ¼, ¼) and 0.01 eV of Gaussian smearing. A learned potential proposed each route, and r²SCAN and HSE06 each relaxed its ends and its elastic band, unless a member's note says otherwise. The other hybrids are single points on HSE06's path, and the other functionals on r²SCAN's. Each member has its own lowest route, so the partner atoms can differ, as well as what the series changes. A route has a start and an end. Each is this route's own local minimum, with the reactants or the products side by side, and their lowest form can lie well under it. Against 10 measured activation energies of H₂'s reaction with dangling bonds and of the H's loss, with zero-point terms, HSE06 was 0.35 eV off on average (16% of their size). That missed our marks, but beat predicting no change between like cases. The others' mean misses were: HISS 0.36 eV (17%), r²SCAN 0.39 eV (18%). At the Si and Ge of a channel, its barriers counted from H₂ in the gas were on average 0.33 eV too low (21%), and its energies to free an H atom 0.48 eV too high (18%). Some of the measured barriers count from H₂ dissolved in the oxide, which could move that first error by 0.1 eV (6%) either way. Those are all in Si, SiGe, SiC or SiO₂, and no other material's, passivant's or step's energy was checked. On amorphous Al₂O₃ on β-Ga₂O₃(-201): The Al₂O₃ has partly ordered, following the crystal, with its O in five planes, so it is no true glass, though its band edges are taken as the glass's."], "members": [{"member": "at a depth of 1.1 Å (O253, which was bonded to three Al)", "note": "In r²SCAN another route's start, with the reactants placed otherwise, lies 0.29 eV under this one's, so the barrier from there is that much higher. In r²SCAN another route's end, with the products placed otherwise, lies 0.06 eV under this one's, so the barrier from there is that much higher. The two paths differ in whether O136–Al161 changes, so some of the functionals' spread may come from that.", "HSE06": 0.48, "HISS": 0.51, "r²SCAN": 0.41}, {"member": "at a depth of 1.4 Å (O264, which was bonded to three Al)", "HSE06": 1.24, "HISS": 1.28, "r²SCAN": 1.17}, {"member": "at a depth of 3.1 Å (O211, which was bonded to three Al)", "HSE06": 0.17, "HISS": 0.18, "r²SCAN": 0.13}, {"member": "at a depth of 5.0 Å (O270, which was bonded to three Al)", "r²SCAN": 0.3}]}, {"quantity": "the reverse barrier, in eV", "methods_and_checks": ["Plane-wave PAW DFT, with waves that fade out about a cutoff of 510 eV and end at 561, the one k-point (¼, ¼, ¼) and 0.01 eV of Gaussian smearing. A learned potential proposed each route, and r²SCAN and HSE06 each relaxed its ends and its elastic band, unless a member's note says otherwise. The other hybrids are single points on HSE06's path, and the other functionals on r²SCAN's. Each member has its own lowest route, so the partner atoms can differ, as well as what the series changes. A route has a start and an end. Each is this route's own local minimum, with the reactants or the products side by side, and their lowest form can lie well under it. Against 10 measured activation energies of H₂'s reaction with dangling bonds and of the H's loss, with zero-point terms, HSE06 was 0.35 eV off on average (16% of their size). That missed our marks, but beat predicting no change between like cases. The others' mean misses were: HISS 0.36 eV (17%), r²SCAN 0.39 eV (18%). At the Si and Ge of a channel, its barriers counted from H₂ in the gas were on average 0.33 eV too low (21%), and its energies to free an H atom 0.48 eV too high (18%). Some of the measured barriers count from H₂ dissolved in the oxide, which could move that first error by 0.1 eV (6%) either way. Those are all in Si, SiGe, SiC or SiO₂, and no other material's, passivant's or step's energy was checked. On amorphous Al₂O₃ on β-Ga₂O₃(-201): The Al₂O₃ has partly ordered, following the crystal, with its O in five planes, so it is no true glass, though its band edges are taken as the glass's."], "members": [{"member": "at a depth of 1.1 Å (O253, which was bonded to three Al)", "note": "In r²SCAN another route's start, with the reactants placed otherwise, lies 0.29 eV under this one's, so the barrier from there is that much higher. In r²SCAN another route's end, with the products placed otherwise, lies 0.06 eV under this one's, so the barrier from there is that much higher. The two paths differ in whether O136–Al161 changes, so some of the functionals' spread may come from that.", "HSE06": 0.26, "HISS": 0.26, "r²SCAN": 0.13}, {"member": "at a depth of 1.4 Å (O264, which was bonded to three Al)", "HSE06": 0.51, "HISS": 0.47, "r²SCAN": 0.56}, {"member": "at a depth of 3.1 Å (O211, which was bonded to three Al)", "HSE06": 0.22, "HISS": 0.24, "r²SCAN": 0.27}, {"member": "at a depth of 5.0 Å (O270, which was bonded to three Al)", "HSE06": 1.24, "HISS": 1.2, "r²SCAN": 1.35}], "agreement": {"margin": 0.05, "all methods": {"on_each_member's_sign": {"agree": 4, "disagree": 0}, "on_each_pair's_order": {"agree": 5, "disagree": 0, "too_close_to_tell": 1}}, "HISS against HSE06": {"on_each_member's_sign": {"agree": 4, "disagree": 0}, "on_each_pair's_order": {"agree": 5, "disagree": 0, "too_close_to_tell": 1}, "mean_difference": -0.015, "mean_absolute_difference_as_percent_of_the_mean_size": 4.5, "mean_absolute_difference_in_changes_between_members_as_percent_of_their_mean_size": 6.6}, "r²SCAN against HSE06": {"on_each_member's_sign": {"agree": 4, "disagree": 0}, "on_each_pair's_order": {"agree": 5, "disagree": 0, "too_close_to_tell": 1}, "mean_difference": 0.02, "mean_absolute_difference_as_percent_of_the_mean_size": 15.2, "mean_absolute_difference_in_changes_between_members_as_percent_of_their_mean_size": 21.8}}}, {"quantity": "the reaction energy, in eV", "methods_and_checks": ["Plane-wave PAW DFT, with waves that fade out about a cutoff of 510 eV and end at 561, the one k-point (¼, ¼, ¼) and 0.01 eV of Gaussian smearing. A learned potential proposed each route, and r²SCAN and HSE06 each relaxed its ends and its elastic band, unless a member's note says otherwise. The other hybrids are single points on HSE06's path, and the other functionals on r²SCAN's. Each member has its own lowest route, so the partner atoms can differ, as well as what the series changes. A route has a start and an end. Each is this route's own local minimum, with the reactants or the products side by side, and their lowest form can lie well under it. Against 10 measured activation energies of H₂'s reaction with dangling bonds and of the H's loss, with zero-point terms, HSE06 was 0.35 eV off on average (16% of their size). That missed our marks, but beat predicting no change between like cases. The others' mean misses were: HISS 0.36 eV (17%), r²SCAN 0.39 eV (18%). At the Si and Ge of a channel, its barriers counted from H₂ in the gas were on average 0.33 eV too low (21%), and its energies to free an H atom 0.48 eV too high (18%). Some of the measured barriers count from H₂ dissolved in the oxide, which could move that first error by 0.1 eV (6%) either way. Those are all in Si, SiGe, SiC or SiO₂, and no other material's, passivant's or step's energy was checked. On amorphous Al₂O₃ on β-Ga₂O₃(-201): The Al₂O₃ has partly ordered, following the crystal, with its O in five planes, so it is no true glass, though its band edges are taken as the glass's."], "members": [{"member": "at a depth of 1.1 Å (O253, which was bonded to three Al)", "note": "In r²SCAN another route's start, with the reactants placed otherwise, lies 0.29 eV under this one's, so the barrier from there is that much higher. In r²SCAN another route's end, with the products placed otherwise, lies 0.06 eV under this one's, so the barrier from there is that much higher. The two paths differ in whether O136–Al161 changes, so some of the functionals' spread may come from that.", "HSE06": 0.22, "HISS": 0.25}, {"member": "at a depth of 1.4 Å (O264, which was bonded to three Al)", "HSE06": 0.73, "HISS": 0.81, "r²SCAN": 0.61}, {"member": "at a depth of 3.1 Å (O211, which was bonded to three Al)", "HSE06": -0.06, "HISS": -0.06, "r²SCAN": -0.14}, {"member": "at a depth of 5.0 Å (O270, which was bonded to three Al)", "HSE06": -0.91, "HISS": -0.92, "r²SCAN": -1.05}]}]}